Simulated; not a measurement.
{"formula": "CaV2O6", "space_group": "C2/m", "property": "relaxed structure and ground state", "method": {"name": "PBE", "program": "dft", "in_general": "The crystal is relaxed with density functional theory in a plane-wave PAW code, using PBE, a GGA functional, with spin. DFT starts from a learned potential's guess (PET-MAD or PET-OMat) where that lies near the starting structure, and from the starting structure too where the guess goes far. A few collinear magnetic orders are tried wherever a moment survives, and the relaxation keeps the starting symmetry unless such an order lowers it. All this is at 0 K, for perfectly ordered crystals, without zero-point energy, spin–orbit coupling, a Hubbard U or long-range dispersion forces."}, "structure": {"cell": {"a": 10.854, "b": 3.652, "c": 7.238, "beta": 100.4}, "sites": [["Ca", "2a", 0, 0, 0], ["V", "4i", 0.2549, 0, 0.6778], ["O", "4i", 0.1296, 0, 0.7734], ["O", "4i", 0.2362, 0, 0.397], ["O", "4i", 0.3835, 0, 0.849]], "relaxed_in": "PBE", "starting_structure": "a calculated one from the Materials Project", "before_relaxation": {"space_group": "C2/m", "cell": {"a": 10.053, "b": 3.643, "c": 7.138, "beta": 104.05}, "sites": [["Ca", "2a", 0, 0, 0], ["V", "4i", 0.2327, 0, 0.6695], ["O", "4i", 0.0832, 0, 0.723], ["O", "4i", 0.2498, 0, 0.3978], ["O", "4i", 0.3567, 0, 0.8769]]}}, "values": {"volume_Å3_per_atom": 15.68, "density_g_per_cm3": 2.8, "formation_energy_eV_per_atom": -2.626, "band_gap_eV": 2.73, "least_direct_gap_eV": 2.83, "magnetic_order": "none"}, "notes_on_the_results": {"notes": ["Relaxed CaV₂O₆: space group C2/m, 9 atoms in the primitive cell, 15.68 Å³ per atom, 2.80 g/cm³", "Neighbours: Ca has 6 O (2 at 2.35 and 4 at 2.37 Å) [CaO₆ octahedron, angles 79 to 101°]. V has 5 O (2 at 1.63 to 1.69 and 3 at 1.91 to 2.01 Å, the nearest two 109° apart). O1 has 1 V at 1.63 Å and 1 Ca at 2.35 Å. O2 has 3 V (2 at 1.91 and 1 at 2.01 Å). O3 has 1 V at 1.69 Å and 2 Ca at 2.37 Å. The shortest V–V distance is 3.14 Å, Ca–Ca 3.65 Å and Ca–V 3.69 Å.", "DFT ends in this structure both from the starting structure and from a learned potential's guess.", "Formation energy: −2.626 eV per atom, from fcc Ca (space group Fm-3m), bcc V (space group Im-3m) and O₂ molecules.", "Magnetism: no moments survive from a start with parallel spins.", "Band gap (PBE): 2.73 eV, indirect, from the zone-boundary point k = (0, 0, 0.5) to the zone-boundary point k = (0.5, 0.5, 0). The least direct gap is 2.83 eV, at the zone-boundary point k = (0, 0, 0.5). Here k is in the reciprocal axes of the conventional cell."]}, "run_times": {"this_calculation": ["PBE single point, 3 runs (9 atoms): from 5 s (80 k-points, spin-polarised) to 17 s (300 k-points) on 4 vCPUs, summing to 27 s.", "PBE relaxation, 3 runs (9 atoms): from 8 s (48 k-points, 2 steps) to 23 s (80 k-points, 8 steps) on 4 vCPUs, summing to 40 s.", "PBE single point with band energies, 3 runs (9 atoms, 80 k-points): from 4 s (bands at 22 k-points) to 17 s (bands at 142 k-points) on 4 vCPUs, summing to 32 s.", "Together these used 6.6 vCPU-minutes."]}}